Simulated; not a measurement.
{"title": "Selective deposition: binding and first reactions of Ru(tmm)(CO)₃ [tricarbonyl(trimethylenemethane)ruthenium] on amorphous InGaZnO₄ with 6.9 OH per nm²", "notation": "A star marks what is bound to the surface. ·H marks a molecule or ligand that has taken up a hydrogen. tmm is trimethylenemethane and CO is carbonyl.", "series": [{"series": "Selective deposition: Ru(tmm)(CO)₃ [tricarbonyl(trimethylenemethane)ruthenium] on each surface", "what_changes": "the surface"}, {"series": "Selective deposition: each precursor on amorphous InGaZnO₄ with 6.9 OH per nm²", "what_changes": "the precursor"}], "method": {"slab": "The slab was cut from a glass that the learned potential PET-MAD-S 1.6 quenched from the melt, and that r²SCAN+rVV10 relaxed to zero stress. Its lower part is held, and carries three split water molecules. That potential placed the water, and annealed the slab, and r²SCAN+rVV10 then chose among several forms. For this record DFT relaxed all but the 49 held atoms of the slab's 105 (Ga₁₂In₁₂Zn₁₂H₁₄O₅₅), in a periodic cell of 10.83 by 10.76 Å at 88° (1.16 nm²) that is 32.5 Å high.", "dft": "Plane-wave PAW DFT, with a cutoff of 540 eV (around which the plane waves fade out), the Γ point alone, Gaussian smearing of 0.01 eV and a dipole correction. Each gas is one molecule in a box, at the same cutoff. Structures were converged on r²SCAN+rVV10's own forces, to 0.03 eV/Å unless a doubt says otherwise, by our optimiser, in which a learned potential only chooses the next point. Each energy is then a single point with a search for lower electronic states, magnetic ones included. The values in HSE06-D3(BJ), optB88-vdW, rev-vdW-DF2 and ωB97M-V are such single points on r²SCAN+rVV10's structures, and not those methods' own minima or saddles.", "search_for_poses": "Poses of the whole molecule were proposed by the learned potential PET-MAD-S 1.6.0 and another learned potential, from 240 starts and by brief heating. DFT relaxed 6 of the lowest. The bound state is the lowest that stayed whole, of those and of the reactions' own starts, and a lower one may exist.", "search_for_reactions": "The sorts of reaction were chosen by rule, from the molecule's groups and the face's sites. Each was searched with the potential PET-MAD (PET-MAD-S 1.6, learned from r²SCAN without spin), with D3(BJ) added, from many docked starts at a few sites of each kind and from the lowest poses, by climbing from half-made bonds and by driving them. A second search with a learned potential proposed further paths. DFT followed the likeliest paths of the likeliest sorts, going by their tops and by how firmly their products are held. A product is its own path's, and a lower one may lie at another site. A saddle has a negative curvature in DFT, and was followed down on both sides. No barrier was searched for between the gas, the bound state and a path's own start. A lower path, or another reaction altogether, may exist.", "warnings": "The optimiser's points go through the program's interface for dynamics, which can warn of a trajectory's energy whenever the search jumps to an unrelated structure. A real change of electronic state at a given structure shows against its single point, and is then listed as a doubt.", "states": "All of these are r²SCAN+rVV10's, unless a key names another method. An atom's number is its place in the cell, and a bonded neighbour is any atom within about 1.3 times the sum of the covalent radii, which at a saddle can be a mere contact. Energies count from the surface before the step, with any arriving gas far away. An imaginary wavenumber is from DFT's curvature along a direction that the optimiser's model gave, so its size is a lower limit. A slab's gap and edges are those of the whole thin slab at its k-points, surface states and underside included, so they aren't the material's own. Where a molecule has no bound empty level, its LUMO is a state of its box. The dipole is the whole cell's, and is positive where its positive end is on top. Lists of vibrations hold the other atoms still, and so can give a smaller imaginary one. Positions are those of the molecule and the atoms that hold it, with the vacuum along +z."}, "known_errors": ["This method's transition states missed our check against measurements: r²SCAN+rVV10 put 18 of 19, mostly of small molecules on silicon and metals, lower against the gas than experiments do, and was off by 0.38 eV on average (76% of their mean size, or 3.7 decades in a rate at 250 °C), and rev-vdW-DF2 by 0.30 eV (59%). A second check judged r²SCAN+rVV10's mean errors by pass marks that we fixed beforehand. Its measurements are mostly of small molecules, and its desorptions mostly of weakly bound ones, near 200 K. The 55 free-energy barriers to desorption from metals were 22% off, mostly too high, which passes, but is no better than guessing one value for all (rev-vdW-DF2 was 30% off, mostly too low, and misses). Without Au and Ag r²SCAN+rVV10's error is 32%, which would miss. The 31 on bare oxides and graphite were 18% off, which passes (rev-vdW-DF2 was 29% off, and misses). The 20 prefactors of desorption were 1.5 decades off, mostly too high, which only just passes, but is no better than guessing one value for all. The 16 free-energy barriers to a first reaction on metals were 26% off, mostly too low, which misses (rev-vdW-DF2 was 26% off, mostly too low, and misses). The 14 free-energy barriers to a layer's decomposition on metals were 51% off, mostly too high, which misses, and is no better than guessing one value for all (rev-vdW-DF2 was 50% off, and misses). The worst was four times too high, in a perfect layer that left its fragments no free site, and 3 more layers gave no value. The 10 chances that a precursor reacts at a collision were 4.2 decades off, too high in 8, which misses, and is no better than guessing one value for all (rev-vdW-DF2 was 4.0 decades off, too high in 8, and misses). About half of those references are our estimates from the dose that saturates a face, whereas the calculation is for its best site. The 12 chances that H₂ or CH₄ reacts at a collision with a metal were 1.6 decades off, too high in 12, which passes (rev-vdW-DF2 was 1.0 decades off, too high in 10, and passes). The 43 full layers' densities were 27% off, which misses. On metals the outcome was right for 42 of 43 molecules that react on heating, and 18 of 27 that leave whole, which misses. Another 5 of its slowest cases hadn't ended. No rate was checked for a precursor of Mo, Ru or Hf, on a native oxide, or for any precursor on a layer.", "In r²SCAN+rVV10, 39 bound states moved by 0.02 eV on average (1% of the binding), and by 0.2 eV at most. The tops of 34 fastest reactions moved by 0.11 eV (11% of the barrier): four were lower by 0.1 to 0.5 eV, and three were higher, the worst by 0.8 and 1.2 eV. Once a slower reaction's top fell by 0.5 eV, which made it the fastest. Both searches share their potentials and their rules for sites, so they can miss the same path.", "Outside the rates, energies are electronic ones, extrapolated to no smearing, with no zero-point, thermal or entropy terms and no spin–orbit coupling. They hold for this slab and coverage, and the slab's size wasn't varied for this case.", "The face is one ideal slab, without steps, defects or impurities other than any that its description names, and it carries one such molecule in each cell.", "These are calculated steps on ideal slabs, and no forecast of whether or where a film grows, even where the methods agree. A rule that we built on such steps called 22 of 50 published cases of selective deposition rightly (44%), where always saying “no selectivity” gets 25.", "The InGaZnO₄ slab isn't in its lowest form. The values here count from the slab as it was prepared, unless they say otherwise."], "doubts": ["This is one patch of 1.2 nm² of one glass, whose sites differ from each other and from other patches'."], "binding": {"value": {"quantity": "adsorption energy, which is negative where it binds. With its sign turned it's the barrier to desorption, if none lies in the way of adsorption", "eV": {"r²SCAN+rVV10": -0.82, "HSE06-D3(BJ)": -0.89, "optB88-vdW": -0.95, "rev-vdW-DF2": -0.71, "ωB97M-V": -0.8}, "agreement": "The slab's 5 methods with dispersion agree on the sign, and span 0.24 eV, or 29% of r²SCAN+rVV10's value."}, "relaxed_poses_above_the_lowest_in_r²SCAN+rVV10_eV": "0.00, 0.00, 0.00, 0.04, 0.06, 0.22 (it reacted). These are the relaxations' own energies, before any search for a lower magnetic state.", "held_by": "1 hydrogen bond between its O and the face's H", "shortest_distances_Å": {"its O to the face's H": 2.3}, "states": {"the surface alone": {"bonded_neighbours_Å": {"Ga70": "O79 1.81, O77 1.85, O56 1.88, O74 1.88"}, "bader_charges_e": {"Ga70": 1.94}, "gap_eV": {"r²SCAN+rVV10": 1.91, "HSE06-D3(BJ)": 3.06}, "band_edges_from_the_vacuum_eV": {"r²SCAN+rVV10": {"highest_filled": -5.87, "lowest_empty": -3.96}, "HSE06-D3(BJ)": {"highest_filled": -6.7, "lowest_empty": -3.64}}, "dipole_e_Å": -0.32}, "the free molecule": {"bonded_neighbours_Å": {"Ru106": "C119 1.91, C117 1.91, C121 1.91, C108 2.08, C107 2.24, C110 2.24, C109 2.24", "C109": "H113 1.08, H114 1.08, C108 1.43, Ru106 2.24", "H114": "C109 1.08"}, "bader_charges_e": {"Ru106": 0.9, "C109": -0.15, "H114": 0.03}, "homo_lumo_gap_eV": {"r²SCAN+rVV10": 5.03, "HSE06-D3(BJ)": 5.85}}, "the bound molecule": {"bonded_neighbours_Å": {"Ga70": "O79 1.82, O77 1.85, O74 1.87, O56 1.88", "Ru106": "C121 1.90, C117 1.91, C119 1.92, C108 2.08, C109 2.23, C107 2.25, C110 2.26", "C109": "H114 1.08, H113 1.08, C108 1.43, Ru106 2.23", "H114": "C109 1.08"}, "bader_charges_e": {"Ga70": 1.94, "Ru106": 0.9, "C109": -0.18, "H114": 0.06, "sum over the atoms from the gas": -0.01}, "gap_eV": {"r²SCAN+rVV10": 2.01, "HSE06-D3(BJ)": 3.15}, "dipole_e_Å": -0.4}}, "vibrations": {"method": "r²SCAN+rVV10, harmonic, with imaginary wavenumbers written as negative", "moving_atoms": "C7H6O3Ru", "zero_point_energy_less_the_reactants_eV": 0.02, "wavenumbers_per_cm": [3218, 3217, 3214, 3121, 3115, 3107, 2100, 2039, 1995, 1506, 1492, 1481, 1375, 1362, 1055, 1050, 997, 974, 935, 917, 915, 880, 836, 800, 784, 569, 561, 553, 496, 484, 479, 473, 468, 447, 440, 435, 399, 360, 343, 121, 114, 107, 98, 85, 84, 55, 50, 45, 35, 23, 20]}, "positions_Å": "O56 8.91 3.30 13.18; Ga70 8.40 3.36 14.99; O74 9.73 2.10 15.42; O77 6.60 2.96 14.97; O79 9.12 4.95 15.52; Ru106 6.07 2.62 19.72; C107 7.99 3.77 19.99; C108 8.08 2.59 19.18; C109 7.39 2.68 17.93; C110 7.93 1.35 19.86; H111 8.38 3.73 21.00; H112 7.95 4.73 19.51; H113 7.30 1.80 17.31; H114 7.31 3.65 17.45; H115 7.90 0.44 19.28; H116 8.31 1.25 20.87; C117 4.99 4.10 19.20; O118 4.33 4.96 18.82; C119 5.58 2.57 21.58; O120 5.32 2.53 22.69; C121 4.85 1.31 19.11; O122 4.11 0.52 18.70"}, "reactions": [{"sort": "addition of the face's O–H to its tmm ligand and its Ru", "equation": "O–H* + Ru(tmm)(CO)₃ → O–Ru(CO)₃(tmm·H)*", "reacting_bonds": {"where_the_path's_search_began": "at an OH bonded to one Ga and one In, with that group's own hydrogen", "bonds_to_form": ["H96–C107", "Ru106–O82"], "bonds_to_break": ["O82–H96"], "bonds_free_to_break_or_stay": ["Ru106–C107"]}, "outcome": "Two saddles were found on the path. Another proposed path has a saddle 0.40 eV lower in r²SCAN+rVV10, but was passed over, as its product was poorer or its other stages higher or not found. DFT relaxed another start to a lower form of the product than the path's end, and that gives the reaction energy. No way to it was joined.", "doubts": ["Some of these results are doubtful; see the notes after them."], "values": [{"quantity": "barrier, from the bound molecule to the highest saddle", "eV": {"r²SCAN+rVV10": 1.11, "HSE06-D3(BJ)": 1.23, "optB88-vdW": 1.1, "rev-vdW-DF2": 1.1, "ωB97M-V": 1.34}, "agreement": "The slab's 5 methods with dispersion span 0.24 eV, or 22% of r²SCAN+rVV10's value."}, {"quantity": "energy of the highest saddle, from the reactants apart", "eV": {"r²SCAN+rVV10": 0.29, "HSE06-D3(BJ)": 0.34, "optB88-vdW": 0.15, "rev-vdW-DF2": 0.39, "ωB97M-V": 0.54}, "agreement": "The slab's 5 methods with dispersion agree on the sign, and span 0.39 eV, or 134% of r²SCAN+rVV10's value."}, {"quantity": "reaction energy with all the products on the surface, from the reactants apart", "eV": {"r²SCAN+rVV10": -0.88, "HSE06-D3(BJ)": -0.78, "optB88-vdW": -0.93, "rev-vdW-DF2": -0.65, "ωB97M-V": -0.88}, "agreement": "The slab's 5 methods with dispersion agree on the sign, and span 0.28 eV, or 32% of r²SCAN+rVV10's value."}], "states": [{"state": "the path's start", "is": "a minimum", "energy_eV": -0.53, "lengths_Å": {"H96–C107": 2.26, "Ru106–O82": 3.62, "O82–H96": 0.97, "Ru106–C107": 2.26}, "bonded_neighbours_Å": {"O82": "H96 0.97, Ga84 1.93, In63 2.10", "H96": "O82 0.97", "Ru106": "C121 1.91, C119 1.91, C117 1.92, C108 2.08, C110 2.24, C109 2.24, C107 2.26", "C107": "H112 1.08, H111 1.09, C108 1.43, Ru106 2.26"}, "bader_charges_e": {"O82": -1.27, "H96": 0.6, "Ru106": 0.89, "C107": -0.19, "sum over the atoms from the gas": 0.02}, "gap_eV": {"r²SCAN+rVV10": 1.93, "HSE06-D3(BJ)": 3.08}, "dipole_e_Å": -0.15}, {"state": "saddle 1", "is": "a saddle", "energy_eV": 0.29, "lengths_Å": {"H96–C107": 1.88, "Ru106–O82": 2.77, "O82–H96": 0.99, "Ru106–C107": 3.11}, "angles_deg": {"O82–H96–C107": 170, "Ru106–C107–H96": 58, "H96–O82–Ru106": 73, "C107–Ru106–O82": 58}, "imaginary_wavenumber_per_cm": 74, "bonded_neighbours_Å": {"O82": "H96 0.99, Ga84 1.98, In63 2.12", "H96": "O82 0.99", "Ru106": "C121 1.83, C119 1.92, C117 1.95, C110 2.19, C109 2.20, C108 2.29", "C107": "H112 1.08, H111 1.09, C108 1.38"}, "bader_charges_e": {"O82": -1.26, "H96": 0.57, "Ru106": 0.95, "C107": -0.16, "sum over the atoms from the gas": 0.06}, "gap_eV": {"r²SCAN+rVV10": 1.51, "HSE06-D3(BJ)": 2.1}, "dipole_e_Å": -0.36}, {"state": "intermediate 1", "is": "a minimum", "energy_eV": 0.03, "lengths_Å": {"H96–C107": 1.8, "Ru106–O82": 2.25, "O82–H96": 1.02, "Ru106–C107": 3.47}}, {"state": "saddle 2", "is": "a saddle", "energy_eV": 0.07, "lengths_Å": {"H96–C107": 1.49, "Ru106–O82": 2.22, "O82–H96": 1.15, "Ru106–C107": 3.33}, "angles_deg": {"O82–H96–C107": 163, "Ru106–C107–H96": 49, "H96–O82–Ru106": 96, "C107–Ru106–O82": 52}, "imaginary_wavenumber_per_cm": 709, "bonded_neighbours_Å": {"O82": "H96 1.15, Ga84 2.01, In63 2.14, Ru106 2.22", "H96": "O82 1.15", "Ru106": "C121 1.85, C119 1.91, C117 1.94, C110 2.22, C109 2.24, C108 2.42, O82 2.22", "C107": "H111 1.09, H112 1.09, C108 1.40"}, "bader_charges_e": {"O82": -1.21, "H96": 0.48, "Ru106": 1.03, "C107": -0.19, "sum over the atoms from the gas": 0.11}, "gap_eV": {"r²SCAN+rVV10": 1.63, "HSE06-D3(BJ)": 2.29}, "dipole_e_Å": -0.35}, {"state": "the path's end", "is": "a minimum", "energy_eV": -0.78, "lengths_Å": {"H96–C107": 1.09, "Ru106–O82": 2.1, "O82–H96": 2.57, "Ru106–C107": 3.38}, "bonded_neighbours_Å": {"O82": "Ga84 1.89, In63 2.06, Ru106 2.10", "H96": "C107 1.09", "Ru106": "C121 1.86, C119 1.90, C117 1.94, C110 2.25, C108 2.32, C109 2.33, O82 2.10", "C107": "H96 1.09, H112 1.09, H111 1.10, C108 1.49"}, "bader_charges_e": {"O82": -1.23, "H96": 0.04, "Ru106": 1.1, "C107": 0.04, "sum over the atoms from the gas": 0.61}, "gap_eV": {"r²SCAN+rVV10": 1.89, "HSE06-D3(BJ)": 3.04}, "dipole_e_Å": -0.03}, {"state": "the products together on the surface", "bonded_neighbours_Å": {"O82": "Ga84 1.90, In63 2.06, Ru106 2.10", "H96": "C107 1.09", "Ru106": "C121 1.87, C119 1.91, C117 1.95, C109 2.24, C110 2.26, C108 2.29, O82 2.10", "C107": "H96 1.09, H112 1.09, H111 1.09, C108 1.50"}, "bader_charges_e": {"O82": -1.23, "H96": 0.01, "Ru106": 1.09, "C107": 0.04}, "gap_eV": {"r²SCAN+rVV10": 1.88, "HSE06-D3(BJ)": 3.03}, "dipole_e_Å": 0.09}], "vibrations_at_its_top": {"method": "r²SCAN+rVV10, harmonic, with imaginary wavenumbers written as negative", "moving_atoms": "C7H7O3Ru", "zero_point_energy_less_the_reactants_eV": -0.03, "wavenumbers_per_cm": [3687, 3205, 3182, 3176, 3103, 3095, 3092, 2103, 2043, 2013, 1547, 1490, 1465, 1399, 1325, 1067, 1019, 988, 976, 954, 913, 911, 831, 812, 784, 699, 684, 586, 561, 549, 521, 493, 468, 458, 450, 449, 431, 414, 392, 376, 252, 208, 138, 113, 109, 106, 96, 77, 68, 57, 37, 24, 16, -54]}, "positions_Å": {"saddle 1": "In63 1.51 2.57 16.09; O82 0.76 4.18 17.24; Ga84 0.19 5.33 15.74; H96 -0.06 3.95 17.76; Ru106 1.13 5.13 19.82; C107 -1.44 3.60 18.98; C108 -0.90 4.13 20.14; C109 -0.93 5.54 20.44; C110 0.16 3.47 20.88; H111 -1.32 2.54 18.76; H112 -2.19 4.16 18.43; H113 -0.97 5.81 21.50; H114 -1.53 6.18 19.80; H115 0.18 3.65 21.95; H116 0.43 2.46 20.60; C117 1.49 6.80 18.89; O118 1.76 7.83 18.49; C119 2.78 4.23 19.38; O120 3.77 3.68 19.20; C121 1.73 5.77 21.42; O122 2.09 6.17 22.44", "the products together on the surface": "In63 1.54 2.58 16.10; O82 0.76 4.13 17.21; Ga84 0.22 5.28 15.81; H96 -1.85 4.20 21.71; Ru106 0.80 4.41 19.30; C107 -1.63 3.23 21.28; C108 -1.14 3.33 19.86; C109 -0.20 2.40 19.35; C110 -1.46 4.45 19.07; H111 -2.56 2.66 21.26; H112 -0.93 2.70 21.92; H113 -0.21 2.20 18.29; H114 0.14 1.60 19.99; H115 -1.43 4.34 17.99; H116 -2.09 5.23 19.46; C117 1.18 6.29 18.99; O118 1.50 7.38 18.92; C119 2.60 3.78 19.29; O120 3.66 3.37 19.33; C121 0.90 4.72 21.13; O122 1.01 4.94 22.25"}, "notes_on_the_results": {"doubts": ["At saddle 1 none of the step's own bonds is clearly forming or breaking: each is either well beyond a bond's length or little changed by the unstable mode, in which C110 moves most. So it's either a very loose saddle or that of another motion on the way, such as a group's turning. Values that rest on it are this path's, and a better path may lie lower."]}}, {"sort": "loss of its CO to the gas", "equation": "Ru(tmm)(CO)₃ → Ru(tmm)(CO)₂* + CO", "reacting_bonds": {"where_the_path's_search_began": "at an OH bonded to one Ga", "bonds_to_form": ["Ru106–O66"], "bonds_to_break": ["Ru106–C121"]}, "outcome": "One saddle was found on the path.", "values": [{"quantity": "barrier, from the bound molecule to the highest saddle", "eV": {"r²SCAN+rVV10": 1.49, "HSE06-D3(BJ)": 1.61, "optB88-vdW": 1.52, "rev-vdW-DF2": 1.64, "ωB97M-V": 1.39}, "agreement": "The slab's 5 methods with dispersion span 0.25 eV, or 17% of r²SCAN+rVV10's value."}, {"quantity": "energy of the highest saddle, from the reactants apart", "eV": {"r²SCAN+rVV10": 0.67, "HSE06-D3(BJ)": 0.72, "optB88-vdW": 0.56, "rev-vdW-DF2": 0.92, "ωB97M-V": 0.58}, "agreement": "The slab's 5 methods with dispersion agree on the sign, and span 0.36 eV, or 54% of r²SCAN+rVV10's value."}, {"quantity": "reaction energy with all the products on the surface, from the reactants apart", "eV": {"r²SCAN+rVV10": 0.24, "HSE06-D3(BJ)": 0.26, "optB88-vdW": 0.2, "rev-vdW-DF2": 0.54, "ωB97M-V": 0.08}, "agreement": "The slab's 5 methods with dispersion agree on the sign, and span 0.46 eV, or 192% of r²SCAN+rVV10's value."}, {"quantity": "reaction energy with the by-product in the gas, from the reactants apart", "eV": {"r²SCAN+rVV10": 0.46, "HSE06-D3(BJ)": 0.39, "optB88-vdW": 0.38, "rev-vdW-DF2": 0.63, "ωB97M-V": 0.23}, "agreement": "The slab's 5 methods with dispersion agree on the sign, and span 0.40 eV, or 87% of r²SCAN+rVV10's value."}, {"quantity": "desorption energy of the by-product, which includes the surface's relaxation afterwards, with no barrier searched for", "eV": {"r²SCAN+rVV10": 0.22, "HSE06-D3(BJ)": 0.13, "optB88-vdW": 0.18, "rev-vdW-DF2": 0.09, "ωB97M-V": 0.15}, "agreement": "The slab's 5 methods with dispersion agree on the sign, and span 0.13 eV, or 59% of r²SCAN+rVV10's value."}], "states": [{"state": "the saddle", "is": "a saddle", "energy_eV": 0.67, "lengths_Å": {"Ru106–O66": 2.67, "Ru106–C121": 2.73}, "angles_deg": {"C121–Ru106–O66": 54}, "imaginary_wavenumber_per_cm": 165, "bonded_neighbours_Å": {"O66": "H102 0.98, Ga81 1.80", "Ru106": "C117 1.87, C119 1.88, C108 2.08, C107 2.13, C109 2.29, C110 2.29", "C121": "O122 1.13"}, "bader_charges_e": {"O66": -1.24, "Ru106": 0.88, "C121": 1.13}, "gap_eV": {"r²SCAN+rVV10": 1.84, "HSE06-D3(BJ)": 2.65}, "dipole_e_Å": -0.15}, {"state": "the path's end", "is": "a minimum", "energy_eV": 0.24, "lengths_Å": {"Ru106–O66": 2.22, "Ru106–C121": 3.81}, "bonded_neighbours_Å": {"O66": "H102 0.97, Ga81 1.81, Ru106 2.22", "Ru106": "C119 1.87, C117 1.87, C108 2.07, C107 2.16, C110 2.25, C109 2.27, O66 2.22", "C121": "O122 1.13"}, "bader_charges_e": {"O66": -1.24, "Ru106": 0.94, "C121": 1.19}, "gap_eV": {"r²SCAN+rVV10": 1.75, "HSE06-D3(BJ)": 2.6}, "dipole_e_Å": -0.32}, {"state": "the surface after the step", "is": "a minimum", "lengths_Å": {"Ru106–O66": 2.23}, "bonded_neighbours_Å": {"O66": "H102 0.97, Ga81 1.82, Ru106 2.23", "Ru106": "C119 1.87, C117 1.88, C108 2.07, C107 2.16, C110 2.26, C109 2.27, O66 2.23"}, "bader_charges_e": {"O66": -1.23, "Ru106": 0.93}, "gap_eV": {"r²SCAN+rVV10": 1.72, "HSE06-D3(BJ)": 2.6}, "band_edges_from_the_vacuum_eV": {"r²SCAN+rVV10": {"highest_filled": -5.63, "lowest_empty": -3.91}, "HSE06-D3(BJ)": {"highest_filled": -6.2, "lowest_empty": -3.61}}, "dipole_e_Å": -0.29}]}], "rates": {"about": "Rates are by transition-state theory, from each named method's energies on r²SCAN+rVV10's structures, with a value for each temperature. The spread is the range of the methods' logarithms. rev-vdW-DF2 and optB88-vdW are close kin, so their agreement shows little. Gases are ideal, with their translation, rigid rotation, symmetry number and spin. Calculated vibrations are r²SCAN+rVV10's harmonic ones, of the whole molecule and of the surface's light atoms that it engages. A small imaginary one counts as real, and any under 50 cm⁻¹ is raised to that. Estimated vibrations come from a rule of ours, which turns a gas's rigid motions into soft vibrations and is fitted to calculated ones, so their prefactors are only typical ones. On 919 calculated states, most of them outside that fit, it misses the free energy's thermal part by 12% on average (about 13-fold in a rate at 280 °C), and by far more with bulky ligands, so it's shifted to match a like calculated state where there is one. Every site is taken to cover 0.2 nm², to match the calculated one, to ignore its neighbours and to trap each molecule that strikes it while it's empty. Desorption follows from that by detailed balance. “At once” marks a constant over kT/h, about 10¹³ s⁻¹, where this theory fails and no spread is given. A reaction's rate is how fast an unreacted site is converted for good, if that were its only reaction. A product can fall back until its by-product leaves, or until a further step uses it up, which is assumed to take a second. Only the time that a site spends unreacted is counted, so a rate can exceed that step's. The rate includes the wait for a molecule, so it can't exceed the collisions, and methods that all reach that limit may still differ on the barrier. Tunnelling, other conformers and a weakly bound molecule's free gliding are left out, so the spread isn't the whole error. These are single steps on an ideal face, and not rates of growth.", "celsius": [150, 250, 350, 450], "gas_pressure_Pa": 10, "log10_collisions_with_a_site_per_second": [4.2, 4.2, 4.1, 4.1], "the_whole_molecule": {"vibrations": "calculated", "entropy_of_adsorption_J_per_mol_K_at_250_C_and_1_bar": -176, "desorption": {"log10_prefactor_per_second_at_250_C": 17.1, "arrhenius_activation_energy_eV_at_250_C": {"r²SCAN+rVV10": 0.71, "rev-vdW-DF2": 0.6, "optB88-vdW": 0.84, "HSE06-D3(BJ)": 0.78, "ωB97M-V": 0.69}, "log10_rate_constant_per_second": {"r²SCAN+rVV10": [8.7, 10.3, 11.4, 12.2], "rev-vdW-DF2": [9.9, 11.3, 12.3, 12.9], "optB88-vdW": [7.1, 9.0, 10.3, 11.2], "HSE06-D3(BJ)": [7.9, 9.7, 10.8, 11.7], "ωB97M-V": [8.9, 10.5, 11.5, 12.3], "spread": [2.8, 2.3, 2.0, 1.7]}}, "log10_share_of_sites_taken_if_it_did_not_react": {"r²SCAN+rVV10": [-4.5, -6.1, -7.3, -8.0], "rev-vdW-DF2": [-5.7, -7.2, -8.1, -8.8], "optB88-vdW": [-2.9, -4.9, -6.2, -7.1], "HSE06-D3(BJ)": [-3.7, -5.5, -6.7, -7.6], "ωB97M-V": [-4.7, -6.3, -7.4, -8.2], "spread": [2.8, 2.3, 1.9, 1.7]}}, "reactions": [{"equation": "O–H* + Ru(tmm)(CO)₃ → O–Ru(CO)₃(tmm·H)*", "note": "By r²SCAN+rVV10 at 250 °C its product mostly falls back, so its rate rests on the assumed further step, and would be higher if that is quicker.", "vibrations": "calculated", "over_its_transition_state_from_the_bound_molecule": {"log10_prefactor_per_second_at_250_C": 12.4, "arrhenius_activation_energy_eV_at_250_C": {"r²SCAN+rVV10": 1.09, "rev-vdW-DF2": 1.08, "optB88-vdW": 1.07, "HSE06-D3(BJ)": 1.2, "ωB97M-V": 1.31}, "log10_rate_constant_per_second": {"r²SCAN+rVV10": [-0.5, 2.0, 3.7, 4.9], "rev-vdW-DF2": [-0.4, 2.1, 3.7, 4.9], "optB88-vdW": [-0.3, 2.1, 3.8, 5.0], "HSE06-D3(BJ)": [-1.9, 0.8, 2.7, 4.1], "ωB97M-V": [-3.2, -0.2, 1.8, 3.3], "spread": [2.9, 2.3, 2.0, 1.7]}}, "log10_reverse_rate_constant_per_second": {"r²SCAN+rVV10": [-0.2, 2.4, 4.2, 5.4], "rev-vdW-DF2": [1.3, 3.6, 5.2, 6.3], "optB88-vdW": [0.9, 3.3, 4.9, 6.1], "HSE06-D3(BJ)": [0.4, 2.9, 4.5, 5.8], "ωB97M-V": [-3.2, 0.0, 2.1, 3.7], "spread": [4.5, 3.6, 3.1, 2.6]}, "log10_rate_of_first_reaching_its_product_per_site_per_second": {"r²SCAN+rVV10": [-4.9, -4.2, -3.6, -3.2], "rev-vdW-DF2": [-6.1, -5.1, -4.4, -3.9], "optB88-vdW": [-3.2, -2.8, -2.4, -2.1], "HSE06-D3(BJ)": [-5.6, -4.6, -4.0, -3.5], "ωB97M-V": [-7.9, -6.5, -5.6, -4.9], "spread": [4.7, 3.7, 3.2, 2.8]}, "log10_rate_per_site_per_second_if_it_were_the_only_reaction": {"r²SCAN+rVV10": [-5.2, -6.5, -7.7, -8.6], "rev-vdW-DF2": [-7.5, -8.7, -9.6, -10.2], "optB88-vdW": [-4.2, -6.0, -7.3, -8.2], "HSE06-D3(BJ)": [-6.1, -7.5, -8.5, -9.3], "ωB97M-V": [-7.9, -6.8, -7.7, -8.6], "spread": [3.7, 2.7, 2.3, 2.0]}}, {"equation": "Ru(tmm)(CO)₃ → Ru(tmm)(CO)₂* + CO", "vibrations": "calculated and estimated", "over_its_transition_state_from_the_bound_molecule": {"log10_prefactor_per_second_at_250_C": 12.7, "arrhenius_activation_energy_eV_at_250_C": {"r²SCAN+rVV10": 1.47, "rev-vdW-DF2": 1.61, "optB88-vdW": 1.5, "HSE06-D3(BJ)": 1.59, "ωB97M-V": 1.37}, "log10_rate_constant_per_second": {"r²SCAN+rVV10": [-4.8, -1.5, 0.8, 2.4], "rev-vdW-DF2": [-6.6, -2.9, -0.4, 1.4], "optB88-vdW": [-5.1, -1.7, 0.6, 2.2], "HSE06-D3(BJ)": [-6.3, -2.7, -0.2, 1.6], "ωB97M-V": [-3.6, -0.5, 1.6, 3.2], "spread": [3.0, 2.4, 2.0, 1.8]}}, "log10_reverse_rate_constant_per_second": {"r²SCAN+rVV10": [7.5, 8.5, 9.3, 9.8], "rev-vdW-DF2": [8.0, 8.9, 9.6, 10.1], "optB88-vdW": [8.2, 9.1, 9.7, 10.2], "HSE06-D3(BJ)": [7.1, 8.2, 9.0, 9.6], "ωB97M-V": [6.6, 7.8, 8.7, 9.3], "spread": [1.6, 1.3, 1.0, 0.9]}, "desorption_of_its_by_product": {"log10_prefactor_per_second_at_250_C": 14.0, "arrhenius_activation_energy_eV_at_250_C": {"r²SCAN+rVV10": 0.18, "optB88-vdW": 0.15, "ωB97M-V": 0.12}, "log10_rate_constant_per_second": {"r²SCAN+rVV10": [11.8, 12.2, 12.5, 12.7], "rev-vdW-DF2": ["at once", "at once", "at once", "at once"], "optB88-vdW": [12.2, 12.5, 12.8, 12.9], "HSE06-D3(BJ)": [12.8, "at once", "at once", "at once"], "ωB97M-V": [12.6, 12.9, 13.0, 13.2]}}, "log10_chance_that_a_colliding_molecule_reacts_before_it_leaves": {"r²SCAN+rVV10": [-13.5, -11.8, -10.6, -9.7], "rev-vdW-DF2": [-16.5, -14.2, -12.6, -11.5], "optB88-vdW": [-12.2, -10.8, -9.8, -9.0], "HSE06-D3(BJ)": [-14.1, -12.3, -11.0, -10.1], "ωB97M-V": [-12.5, -11.0, -9.9, -9.1], "spread": [4.3, 3.4, 2.8, 2.5]}, "log10_rate_per_site_per_second_if_it_were_the_only_reaction": {"r²SCAN+rVV10": [-9.3, -7.6, -6.5, -5.6], "rev-vdW-DF2": [-12.3, -10.0, -8.5, -7.4], "optB88-vdW": [-8.0, -6.6, -5.6, -4.9], "HSE06-D3(BJ)": [-9.9, -8.1, -6.9, -6.0], "ωB97M-V": [-8.3, -6.8, -5.8, -5.0], "spread": [4.3, 3.4, 2.9, 2.5]}}]}, "run_times": ["placing of the adsorbate's starts, by geometry alone: 4 s on 4 vCPUs (AMD EPYC).", "relaxations with a learned potential, and not DFT, 2 runs (122 atoms): 2 to 45 s each on one shared H100.", "anneals by molecular dynamics, and relaxations with a learned potential, and not DFT, 3 runs (120 to 122 atoms): 30 to 53 s each on one shared H100.", "search for poses with the learned potential PET-MAD-S 1.6.0 and D3 (122 atoms): 1,361 s on 16 vCPUs (Intel Xeon).", "r²SCAN+rVV10 relaxation, with the learned potential PET-MAD choosing the steps, 13 runs (105 to 122 atoms): 49 to 288 s each on 16 vCPUs (AMD EPYC, Intel Xeon).", "r²SCAN+rVV10 single point, with a search for lower electronic states, 16 runs (105 to 122 atoms): 49 to 549 s each on 16 vCPUs (AMD EPYC, Intel Xeon).", "r²SCAN+rVV10 relaxation of a molecule in the DFT code, with the learned potential PET-MAD choosing the steps, 2 runs (2 to 17 atoms): 14 to 42 s each on 8 vCPUs (AMD EPYC).", "r²SCAN+rVV10 single point of a molecule in the DFT code, with a search for lower electronic states, 2 runs (2 to 17 atoms): 32 to 45 s each on 8 vCPUs (AMD EPYC, Intel Xeon).", "search for the step's paths with the learned potential PET-MAD and D3(BJ), 2 runs (122 atoms): 4,498 to 5,039 s each on 16 vCPUs (AMD EPYC, Intel Xeon).", "first guesses at the step's saddles with the learned potential PET-MAD and D3(BJ), 2 runs (122 atoms): 484 to 601 s each on 16 vCPUs (AMD EPYC).", "searches for saddles and their ends with a learned potential, and not DFT, 6 runs (122 atoms): 24 to 654 s each on one shared H100.", "turning groups about their bonds, with no energies, 2 runs: 3 s each on 4 vCPUs (AMD EPYC, Intel Xeon).", "checks of the proposed structures with the learned potential PET-MAD and D3(BJ), 2 runs (122 atoms): 213 to 264 s each on 8 vCPUs (AMD EPYC).", "r²SCAN+rVV10 search for saddles and their ends in the DFT code, with the learned potential PET-MAD choosing the steps, 2 runs (122 atoms): 1,843 to 1,903 s each on 32 vCPUs (Intel Xeon).", "rev-vdW-DF2 single point of a molecule in the DFT code, with a search for lower electronic states, 2 runs (2 to 17 atoms): 10 to 36 s each on 8 vCPUs (AMD EPYC).", "optB88-vdW single point of a molecule in the DFT code, with a search for lower electronic states, 2 runs (2 to 17 atoms): 10 to 38 s each on 8 vCPUs (AMD EPYC).", "HSE06-D3(BJ) single point of a molecule in the DFT code, with a search for lower electronic states (17 atoms): 16 s on one H200.", "ωB97M-V single point of a molecule in the DFT code, with a search for lower electronic states (17 atoms): 24 s on one H200.", "rev-vdW-DF2 single point, with a search for lower electronic states, 3 runs (105 to 122 atoms): 41 to 220 s each on 16 vCPUs (AMD EPYC).", "optB88-vdW single point, with a search for lower electronic states, 3 runs (105 to 122 atoms): 41 to 71 s each on 16 vCPUs (AMD EPYC).", "HSE06-D3(BJ) single point, with a search for lower electronic states, 3 runs (105 to 122 atoms): 223 to 277 s each on 16 vCPUs (AMD EPYC).", "ωB97M-V single point, with a search for lower electronic states, 3 runs (105 to 122 atoms): 1,128 to 1,839 s each on 16 vCPUs (Intel Xeon).", "rev-vdW-DF2 single points on 4 structures in the DFT code, with a search for lower electronic states, 2 runs (122 atoms): 497 to 555 s each on 16 vCPUs (Intel Xeon).", "optB88-vdW single points on 4 structures in the DFT code, with a search for lower electronic states, 2 runs (122 atoms): 321 to 475 s each on 16 vCPUs (AMD EPYC, Intel Xeon).", "HSE06-D3(BJ) single points on 4 structures in the DFT code, with a search for lower electronic states, 2 runs (122 atoms): 1,086 to 1,152 s each on 16 vCPUs (AMD EPYC).", "ωB97M-V single points on 4 structures in the DFT code, with a search for lower electronic states, 2 runs (122 atoms): 3,433 to 6,250 s each on 16 vCPUs (AMD EPYC, Intel Xeon).", "HSE06-D3(BJ) single point of a molecule in the DFT code, with a search for lower electronic states (2 atoms): 11 s on 8 vCPUs (AMD EPYC).", "ωB97M-V single point of a molecule in the DFT code, with a search for lower electronic states (2 atoms): 68 s on 8 vCPUs (Intel Xeon).", "r²SCAN+rVV10 force constants by finite differences in the DFT code, 13 runs (105 to 122 atoms): 275 to 2,338 s each on 16 vCPUs (AMD EPYC, Intel Xeon).", "r²SCAN+rVV10 force constants by finite differences in the DFT code (17 atoms): 810 s on 8 vCPUs (AMD EPYC)."]}